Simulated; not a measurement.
{"formula": "La2ZnPtO6", "space_group": "P2_1/c", "property": "large polarons", "method": {"name": "r²SCAN, by Fröhlich's model and Feynman's solution of it, from the band masses, the Born charges and the vibrations at Γ", "program": "dft", "known_error": "In our tests on six simple semiconductors and halides, the electrons' coupling lay within 20% of the value that follows from measurements in five (listed by Devreese, arXiv:cond-mat/0004497) and was half of it in CuCl (whose measured phonon we took from memory), and holes, edges of d or f bands and compounds of Pb, Bi or Po weren't tested."}, "notes": ["Spin–orbit coupling is left out. Where an edge is made of the levels of Pt, other than s levels, it can change that carrier's mass severalfold, and the other values change with the mass.", "Masses are in electron masses, at the polar phonons' energy from each band edge, and α is the Fröhlich coupling. The model leaves out short-range forces, which can trap a carrier whatever its α.", "Here k is in the reciprocal vectors of the cell that is given.", "The remaining notes are on the crystal's structure and ground state.", "The gap of an oxide of Zn, Cd, In or tetravalent Sn in r²SCAN is often half the real one."], "caution": "Some of these results are doubtful; see the notes after them.", "structure": {"cell": {"a": 5.591, "b": 5.7, "c": 9.703, "beta": 125.19}, "sites": [["La", "4e", 0.2607, 0.0494, 0.7495], ["Zn", "2a", 0, 0, 0], ["Pt", "2d", 0.5, 0, 0.5], ["O", "4e", 0.1648, 0.0213, 0.2525], ["O", "4e", 0.2553, 0.7037, 0.0464], ["O", "4e", 0.3462, 0.2106, 0.0475]], "relaxed_in": "r²SCAN", "starting_structure": "a calculated one from the Open Quantum Materials Database"}, "values": {"electron_frohlich_coupling": null, "electron_polaron_binding_meV": null, "electron_polaron_mass_m_e": null, "hole_frohlich_coupling": 2.99, "hole_polaron_binding_meV": 160, "hole_polaron_mass_m_e": 3.8, "mean_longitudinal_polar_phonon_meV": 51}, "ground_state": {"method": "r²SCAN", "program": "dft", "energy_above_hull_meV_per_atom": 0, "magnetic_order": "none"}, "notes_on_the_results": {"notes": ["ε∞ is 5.76 and ε₀ is 20.7, and 1/ε∞ − 1/ε₀, as a mean over directions, is 0.125. The longitudinal polar modes that screen most lie between 25 and 79 meV. One mean stands for them only roughly.", "Electrons, at Γ: the conductivity mass is 1.2, and α uses ⟨√m⟩² = 1.2. Summed over the polar modes, α is 2.28, and with a mean phonon of 51 meV the length √(ħ/2mω) is 8.0 Å. The polaron is bound by 121 meV, and its mass is 1.8. None of these numbers for the electrons counts as a value, since in r²SCAN another valley at the zone-boundary point k = (0.5, 0.5, −0.5), or a flat stretch of the band, lies within 0.05 eV of their edge, and the model leaves that out.", "Holes, at the zone-boundary point k = (0.5, 0.5, −0.5): the conductivity mass is 2.0, and α uses ⟨√m⟩² = 2.0, over 2 bands. Summed over the polar modes, α is 2.99, and with a mean phonon of 51 meV the length √(ħ/2mω) is 6.1 Å. The polaron is bound by 160 meV, and its mass is 3.8. The bands' mixing, which is left out, would make the polaron heavier. Another valley at Γ, 0.08 eV further from the gap, is left out."]}, "run_times": {"this_property": ["r²SCAN DFPT Γ-point phonons, permittivity and Born charges with their ground state (20 atoms, 75 k-points, further k-points of its own for the field's response): 84 s on 16 vCPUs (AMD EPYC).", "r²SCAN single point with band energies, 2 runs (20 atoms, 36 k-points, bands at 105 k-points): 13 to 14 s each on 16 vCPUs (AMD EPYC).", "r²SCAN single point with band energies, 5 runs (20 atoms, 36 k-points): from 14 s (bands at 5 k-points) to 15 s (bands at 10 k-points) on 4 vCPUs (AMD EPYC), summing to 72 s.", "Together these used 34 vCPU-minutes."]}}